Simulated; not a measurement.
{"fragment": "CH2CHC", "formula": "C3H3", "face": "Mo(110)", "about": "Part of a network of reactions for the thermal atomic layer deposition of Mo on itself. The slab was cut from the crystal at rev-vdW-DF2's lattice (a = 3.149 Å), and is 6.7 Å thick, with its lowest 50% of atoms held. In rev-vdW-DF2's tests of this slab with Cl, CO and an adatom, a finer k-mesh than the energies' moved an energy of adsorption by up to 0.03 eV (1.5%), a wider cell (where the site was the same) by 0.02 eV (0.8%), and more held layers by 0.02 eV (0.9%), where the percentages are of those energies' mean size. ", "method": "Plane-wave PAW DFT. rev-vdW-DF2 made the structures and vibrations, from starts that learned potentials proposed, and r²SCAN+rVV10, optB88-vdW and RPBE are single points on those structures. optB88-vdW is close kin to rev-vdW-DF2, so their agreement shows little, and RPBE has no dispersion, so it binds large fragments too weakly. A star marks what is adsorbed. Each fragment is alone in its cell on a clean face, where a film that grows is crowded and rough. Energies are electronic, with no zero-point energy unless they say so. The slab is Mo64, with its lowest 32 atoms held, in a cell of 1.12 nm² by 22.5 Å, with a dipole correction. Its k-mesh is 2×2 shifted for structures and 3×3 for energies, which are extrapolated from a Gaussian smearing of 0.2 eV. Each energy had a search for lower electronic states. rev-vdW-DF2's also tested for a magnet, and the other methods have spin only where it found one. Free molecules and solids were relaxed in rev-vdW-DF2 too, in cells and meshes of their own, and each method has one cutoff for them and the slab. Atoms count as bonded within 1.22 times the sum of their covalent radii plus 0.1 Å, and hollows of different stacking aren't told apart. Wavenumbers are with the slab held still, so by the reduced mass the stretch of a bond to one of its atoms is too low, by up to about half where that atom is much the lighter.", "search": "The learned potential PET-MAD relaxed 112 starts, which were made by docking it at random sites. It then tried 64 changes to the lowest. Another learned potential relaxed 144 more starts. DFT relaxed 5 of the proposed structures.", "known_errors": ["Against 9 binding energies of H, O and small molecules on Ru, Rh and Ir, derived from measurements, the mean absolute error was 0.33 eV (29% of the mean size) in rev-vdW-DF2, 0.49 (43%) in r²SCAN+rVV10, 0.33 (29%) in optB88-vdW and 0.29 (25%) in RPBE. In rev-vdW-DF2, all of them were too strong. RPBE's error is mostly that of NH₃ and two alkanes, which it binds too weakly or not at all. In rev-vdW-DF2, 7 differences between them of over 0.2 eV (0.61 on average) were 25% off, and 100% had the right sign. So rev-vdW-DF2 missed our pass mark (0.2 eV and 25%, with differences under 50% off and 85% right in sign). Trends between faces are barely tested. No measured case had a halogen, a precursor or a large ligand, or was on Mo or a compound.", "A random 75 early fragments were searched again, about three times as hard and from another seed. In rev-vdW-DF2 that found a state over 0.1 eV lower (3% of a mean formation energy) in 6 of them, by at most 0.8 eV. The larger ones among them had had about 50 to 65 starts on PET-MAD, where later ones have 112."], "formation_energy_eV": {"reaction": "3 CH4(g) → CH2CHC* + 4.5 H2(g)", "rev-vdW-DF2": 1.9, "r²SCAN+rVV10": 2.14, "optB88-vdW": 1.97, "RPBE": 3.0, "range": "1.10 eV, 49% of their mean size (0.24 eV without RPBE)", "signs": "agree"}, "in_rev-vdW-DF2": {"bonded": "C to 3 Mo; C to 1 Mo; C to 2 Mo; H to 1 Mo", "bonds_to_the_slab_Å": {"C1–Mo(s)": [2.08, 2.12, 2.2], "C2–Mo(s)": [2.24], "C4–Mo(s)": [2.31, 2.47], "H5–Mo(s)": [2.05]}, "own_bonds_Å": {"C1–C2": 1.42, "C2–H3": 1.1, "C2–C4": 1.46, "C4–H5": 1.15, "C4–H6": 1.1}, "bader_charge_e": -1.23, "bader_charges_e": {"C1": -0.82, "C2": -0.12, "H3": 0.05, "C4": -0.35, "H5": -0.03, "H6": 0.03}, "work_function_eV": {"clean": 4.84, "with_it": 4.59}, "d_band_centre_of_the_bonded_atoms_when_clean_eV": -0.21, "largest_move_of_a_slab_atom_Å": 0.14, "wavenumbers_cm-1": "185 217 294 357 422 482 542 717 781 964 1043 1073 1162 1293 1362 2461 2973 3029", "poses_and_their_eV_above_it_on_the_structures_mesh": [["C to 3 Mo; C to 1 Mo; C to 2 Mo; H to 1 Mo", 0.0], ["C to 3 Mo; C to 1 Mo; C to 2 Mo; H to 1 Mo", 0.04], ["C to 3 Mo (×2); C to 1 Mo; H to 1 Mo", 0.17], ["C to 3 Mo; C to 2 Mo; H to 1 Mo; C to 1 Mo", 0.2]], "structure_Å": "C1 0.00 0.00 1.37; C2 -0.09 -1.15 2.21; H3 -0.90 -1.30 2.93; C4 0.89 -2.20 1.95; H5 1.96 -1.80 2.04; H6 0.80 -3.12 2.54; Mo(s) -0.37 -1.73 0.06; Mo(s) -1.38 0.94 0.07; Mo(s) 1.40 0.83 0.08; Mo(s) 2.41 -1.82 0.04"}, "run_times": ["a search for a fragment's poses with the learned potential PET-MAD (70 atoms): 181 s on 16 vCPUs (AMD EPYC).", "relaxations with a learned potential, and not DFT (70 atoms): 15 s on one shared H100.", "rev-vdW-DF2 relaxation of a slab, 6 runs (64 to 70 atoms): 29 to 77 s each on 16 vCPUs (AMD EPYC).", "rev-vdW-DF2 single point on a slab, with a search for lower electronic states, 3 runs (64 to 70 atoms): 19 to 261 s each on 16 vCPUs (AMD EPYC).", "r²SCAN+rVV10 single point on a slab, with a search for lower electronic states, 2 runs (64 to 70 atoms): 123 to 172 s each on 16 vCPUs (AMD EPYC).", "optB88-vdW single point on a slab, with a search for lower electronic states, 2 runs (64 to 70 atoms): 37 to 44 s each on 16 vCPUs (AMD EPYC).", "RPBE single point on a slab, with a search for lower electronic states, 2 runs (64 to 70 atoms): 32 to 39 s each on 16 vCPUs (AMD EPYC).", "rev-vdW-DF2 force constants of an adsorbate by finite differences in the DFT code (70 atoms): 507 s on 16 vCPUs (AMD EPYC)."]}